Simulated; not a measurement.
{"formula": "CeRu4P12", "space_group": "Im-3", "property": "relaxed structure and ground state", "method": {"name": "optB86b-vdW", "program": "VASP 6.6.1", "in_general": "The crystal is relaxed with density functional theory in VASP, a plane-wave PAW code, using optB86b-vdW, a nonlocal van der Waals functional, with spin. DFT starts from a learned potential's guess (PET-MAD or PET-OMat) where that lies near the starting structure, and from the starting structure too where the guess goes far. A few collinear magnetic orders are tried wherever a moment survives, and the relaxation keeps the starting symmetry unless such an order lowers it. All this is at 0 K, for perfectly ordered crystals, without zero-point energy, spin–orbit coupling or a Hubbard U. VASP gives the energies, forces and stresses, and our own optimiser moves the atoms and the cell, with the stress corrected for the finite cutoff."}, "notes": ["Ce's 4f electrons are in the valence. Functionals often place such levels poorly, and we haven't tested optB86b-vdW on them."], "structure": {"cell": {"a": 8.069}, "sites": [["Ce", "2a", 0, 0, 0], ["Ru", "8c", 0.25, 0.25, 0.25], ["P", "24g", 0, 0.1443, 0.3556]], "relaxed_in": "optB86b-vdW", "starting_structure": "a calculated one from the Materials Project", "before_relaxation": {"space_group": "Im-3", "cell": {"a": 8.055}, "sites": [["Ce", "2a", 0, 0, 0], ["Ru", "8c", 0.25, 0.25, 0.25], ["P", "24g", 0, 0.1433, 0.3565]]}}, "values": {"volume_Å3_per_atom": 15.45, "density_g_per_cm3": 5.79, "formation_energy_eV_per_atom": -0.717, "band_gap_eV": 0.18, "least_direct_gap_eV": 0.18, "magnetic_order": "none"}, "notes_on_the_results": {"notes": ["Relaxed CeRu₄P₁₂: space group Im-3, 17 atoms in the primitive cell, 15.45 Å³ per atom, 5.79 g/cm³", "Neighbours: Ce has 12 P at 3.10 Å and 8 Ru at 3.49 Å. Ru has 6 P at 2.35 Å and 2 Ce at 3.49 Å [RuP₆ octahedron, angles 82 to 98°]. P has 2 P at 2.33 Å, 2 Ru at 2.35 Å and 1 Ce at 3.10 Å.", "Formation energy: −0.717 eV per atom, from fcc Ce (space group Fm-3m), hcp Ru (space group P6_3/mmc) and black P (space group Cmce; measured enthalpies usually start from red P or else from white P, which lies higher).", "Magnetism: no moments survive from a start with parallel spins. The first, coarse run had moments, which died in the relaxation.", "Band gap (optB86b-vdW): 0.18 eV, direct, at Γ. The conduction bands are as low at a point near k = (0.42, 0, 0.28), to within 0.01 eV. Here k is in the reciprocal axes of the conventional cell."]}, "run_times": {"this_calculation": ["VASP, optB86b-vdW single point, 3 runs (17 atoms): from 80 s (3×3×3 k-mesh, spin-polarised, light settings) to 2.5 min (5×5×5 k-mesh) on 32 vCPUs (AMD EPYC), summing to 6.2 min.", "The learned potential PET-OMat, finite-difference Hessian to precondition DFT's relaxation, 2 runs (17 atoms): 10 to 11 s each on 4 vCPUs (AMD EPYC).", "VASP, optB86b-vdW relaxation, 2 runs (17 atoms, 32 k-points, spin-polarised, 3 steps): 4.3 to 5.3 min each on 32 vCPUs (AMD EPYC).", "VASP, optB86b-vdW single point with band energies (17 atoms, 5×5×5 k-mesh, bands at 70 k-points): 3.7 min on 32 vCPUs (AMD EPYC).", "Together these used 10 vCPU-hours."]}}